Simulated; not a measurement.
{"material": "In(101) on Sr-ended SrSnO₃(010) (orthorhombic perovskite structure)", "family": "metal films on oxides and halides", "design": {"metal": "In(101)", "substrate": "SrSnO3(010):Sr"}, "interface": "In(101) on Sr-ended SrSnO₃(010) (orthorhombic perovskite structure)", "metal_structure": "body-centred tetragonal", "model": "A clean film on a clean face, at 0 K. It is strained to a common cell with at least six of its atoms to a layer, and never to a smaller one or a multiple of that, even where the two lattices match, so it usually meets the face at many different sites. The work of adhesion is the work to part them, or twice the metal's surface energy if that is less. The contact angle follows from it by the Young–Dupré equation.", "method": "r²SCAN+rVV10 with PAW at 450 eV, in the DFT code. The learned potential PET-MAD searched for the face's reconstruction and the film's placing, and DFT relaxed the lowest that it found, with the ceramic's lower half held and the film's outer layers rigid. There is no dipole correction. Each material's crystal and surface energy, and an insulator's band edges, were calculated once beforehand, and aren't among this design's timed runs.", "check_against_measurements": {"summary": "The work of adhesion was compared with published wetting, mostly read at second hand (Harding 1970, Ogino 1973, Li 1992, Gladkikh 2015, and others). Nearly all is of liquid drops, whose works were divided by 0.78, the median ratio of the liquids' measured tensions to the calculated surface energies. On 46 pairs, changes were 0.73 J/m² off, against 0.84 for predicting none, but changes of substrate alone were no better than predicting none, and Fe, Co and Ni on silica came out about 1 J/m² too low. So the least change is supported only for a change of metal. A single contact angle, fitted to all pairs, does better, at 0.60. Pairs that reacted in the laboratory were left out, though some are allowed here, such as Ti on MgO. The angle was not scored, and the height and the barrier are unchecked. Three pairs that were found later, on Y₂O₃ and BaTiO₃, were missed by 0.4 to 0.6 J/m², and leave those figures nearly as they are. Only 16 of the listed crystals were compared, so the rest are unchecked, as are films of Sb, Bi and compounds.", "properties": {"work of adhesion": {"bar": "missed, with an error in a change of 0.73 J/m² where at most 0.45 was allowed, and 73% of signs right where 80% were needed", "least_change_taken_as_resolved": "0.8 J/m²"}}, "failed": {"a work of adhesion's change between two substrates": "an error in a change of 0.68 J/m², against a bar of 0.45 and 0.60 for predicting no change"}}, "warnings": ["This face's ending names its highest atoms, or an ionic crystal's highest cation, which needn't make up its whole outer plane.", "A barrier below about 1 eV may be no barrier at all, since r²SCAN's Fermi level stops near its own conduction edge, which lies up to 0.8 eV below HSE06's."], "caution": "Some of these results are doubtful; see the notes after them.", "work_of_adhesion_J_per_m2": 0.72, "work_to_part_J_per_m2": 0.72, "work_to_part_before_sides_relax_J_per_m2": 0.99, "work_to_part_by_PET_MAD_J_per_m2": 0.56, "contact_angle_degrees": 67, "metal_surface_energy_J_per_m2": 0.52, "ceramic_surface_energy_mean_of_both_faces_J_per_m2": 1.5, "first_layer_above_highest_ceramic_atom_angstrom": 2.76, "first_layer_to_nearest_ceramic_atom": {"In–Sr": {"least_angstrom": 3.4, "mean_angstrom": 3.52}, "In–O": {"least_angstrom": 2.27, "mean_angstrom": 3.17}, "In–Sn": {"least_angstrom": 4.31, "mean_angstrom": 5.05}}, "in_the_top_angstrom_of_a_cell_of_the_bare_face": "2 O and 2 Sr", "area_angstrom2": 97.8, "film_principal_strains": [0.0379, -0.0085], "angle_as_laid_between_film_shortest_in_plane_bond_and_face_shortest_repeat_degrees": 30.9, "k_mesh": [5, 2, 1], "electron_barrier_with_HSE06_edges_eV": 0.21, "ceramic_HSE06_gap_on_its_mesh_eV": 3.64, "barrier_range_over_the_middle_atoms_eV": 0.59, "barrier_definition": "The bulk's HSE06 conduction edge, lined up on the electrostatic potential at the slab's middle atoms, less the slab's r²SCAN+rVV10 Fermi level. The range is the span of those atoms' line-ups. That span is between single sites of a thin, relaxed slab, and isn't the mean's error. In 173 test designs the innermost atoms alone moved the mean by at most about 0.25 eV.", "bulk_HSE06_and_r2SCAN_edges_seconds_on_16_CPUs": 79, "crystals": ["SrSnO₃ is indexed in Pnma, with a = 5.713 Å, b = 8.066 Å, c = 5.703 Å, as DFT relaxed it. It started from the Crystallography Open Database's entry 9014162, which PET-MAD relaxed first."], "structure_relaxed_by_PET_MAD": {"cell_angstrom": [[0.0, 5.713, 0.0], [-17.11, 0.0, 0.0], [0.0, 0.0, 36.441]], "elements": ["Sr", "Sr", "Sr", "Sr", "Sr", "Sr", "O", "O", "O", "O", "O", "O", "O", "O", "O", "O", "O", "O", "Sn", "Sn", "Sn", "Sn", "Sn", "Sn", "O", "O", "O", "O", "O", "O", "Sr", "Sr", "Sr", "Sr", "Sr", "Sr", "O", "O", "O", "O", "O", "O", "O", "O", "O", "O", "O", "O", "Sn", "Sn", "Sn", "Sn", "Sn", "Sn", "O", "O", "O", "O", "O", "O", "Sr", "Sr", "Sr", "Sr", "Sr", "Sr", "O", "O", "O", "O", "O", "O", "O", "O", "O", "O", "O", "O", "Sn", "Sn", "Sn", "Sn", "Sn", "Sn", "O", "O", "O", "O", "O", "O", "Sr", "Sr", "Sr", "Sr", "Sr", "Sr", "O", "O", "O", "O", "O", "O", "O", "O", "O", "O", "O", "O", "Sn", "Sn", "Sn", "Sn", "Sn", "Sn", "O", "O", "O", "O", "O", "O", "In", "In", "In", "In", "In", "In", "In", "In", "In", "In", "In", "In", "In", "In", "In", "In", "In", "In", "In", "In", "In", "In", "In", "In", "In", "In", "In", "In", "In", "In", "In", "In", "In", "In", "In", "In", "In", "In", "In", "In"], "positions_angstrom": [[-8.67, 5.57, 19.725], [-2.854, 5.594, 19.748], [-14.051, 5.643, 19.728], [-11.35, 2.646, 19.749], [-5.787, 2.728, 19.736], [-0.064, 2.77, 19.728], [-8.356, 2.888, 19.955], [-2.587, 2.926, 19.994], [-13.859, 2.964, 19.968], [-6.084, 0.093, 19.978], [-0.364, 0.102, 19.996], [-11.583, 0.106, 19.843], [-9.741, 1.217, 18.02], [-4.118, 1.268, 18.195], [-15.511, 1.302, 18.255], [-10.196, 4.054, 18.081], [-4.475, 4.134, 18.212], [-15.848, 4.151, 18.224], [-8.564, 2.86, 17.84], [-2.882, 2.871, 17.897], [-14.258, 2.887, 17.877], [-11.397, 5.709, 17.831], [-5.727, 5.73, 17.892], [-17.09, 5.742, 17.914], [-7.37, 4.526, 17.691], [-1.631, 4.506, 17.716], [-13.074, 4.53, 17.61], [-6.884, 1.699, 17.662], [-1.23, 1.657, 17.691], [-12.638, 1.658, 17.637], [-8.546, 0.145, 15.774], [-2.828, 0.152, 15.814], [-14.238, 0.164, 15.784], [-5.729, 3.011, 15.779], [-0.042, 3.018, 15.81], [-11.411, 2.994, 15.788], [-8.878, 2.807, 15.826], [-3.21, 2.801, 15.88], [-14.657, 2.778, 15.867], [-11.058, 5.639, 15.828], [-5.352, 5.638, 15.877], [-16.762, 5.657, 15.891], [-6.943, 1.601, 14.11], [-1.251, 1.603, 14.137], [-12.665, 1.598, 14.121], [-7.299, 4.457, 14.108], [-1.608, 4.461, 14.139], [-13.022, 4.456, 14.116], [-11.419, -0.006, 13.79], [-5.706, -0.003, 13.803], [-0.008, 0.001, 13.808], [-8.547, 2.854, 13.787], [-2.846, 2.855, 13.805], [-14.261, 2.854, 13.804], [-10.172, 4.092, 13.56], [-4.47, 4.085, 13.576], [-15.89, 4.089, 13.579], [-9.792, 1.235, 13.569], [-4.075, 1.227, 13.588], [-15.496, 1.231, 13.567], [-8.586, 5.56, 11.784], [-2.883, 5.56, 11.784], [-14.289, 5.56, 11.784], [-11.375, 2.703, 11.784], [-5.672, 2.703, 11.784], [-17.078, 2.703, 11.784], [-8.171, 2.931, 11.784], [-2.467, 2.931, 11.784], [-13.874, 2.931, 11.784], [-6.088, 0.074, 11.784], [-0.384, 0.074, 11.784], [-11.791, 0.074, 11.784], [-9.791, 1.237, 10.038], [-4.088, 1.237, 10.038], [-15.494, 1.237, 10.038], [-10.172, 4.093, 10.038], [-4.469, 4.093, 10.038], [-15.875, 4.093, 10.038], [-8.551, 2.852, 9.778], [-2.848, 2.852, 9.778], [-14.254, 2.852, 9.778], [-11.411, 5.71, 9.778], [-5.708, 5.71, 9.778], [-0.005, 5.71, 9.778], [-7.317, 4.468, 9.465], [-1.613, 4.468, 9.465], [-13.02, 4.468, 9.465], [-6.943, 1.611, 9.466], [-1.24, 1.611, 9.466], [-12.646, 1.611, 9.466], [-8.513, 0.133, 7.699], [-2.81, 0.133, 7.699], [-14.216, 0.133, 7.699], [-5.745, 2.99, 7.7], [-0.042, 2.99, 7.7], [-11.449, 2.99, 7.7], [-8.916, 2.801, 7.757], [-3.213, 2.801, 7.757], [-14.619, 2.801, 7.757], [-11.046, 5.659, 7.757], [-5.343, 5.659, 7.757], [-16.749, 5.659, 7.757], [-7.003, 1.556, 5.961], [-1.3, 1.556, 5.961], [-12.706, 1.556, 5.961], [-7.255, 4.413, 5.962], [-1.552, 4.413, 5.962], [-12.959, 4.413, 5.962], [-11.356, 0.02, 5.772], [-5.652, 0.02, 5.772], [-17.059, 0.02, 5.772], [-8.606, 2.876, 5.772], [-2.902, 2.876, 5.772], [-14.309, 2.876, 5.772], [-10.206, 4.08, 5.502], [-4.503, 4.08, 5.502], [-15.909, 4.08, 5.502], [-9.755, 1.223, 5.5], [-4.052, 1.223, 5.5], [-15.458, 1.223, 5.5], [-14.012, 2.991, 22.164], [-16.788, 8.727, 23.195], [-17.337, 5.83, 22.222], [-19.806, 8.551, 22.238], [-20.528, 5.697, 23.238], [-23.385, 5.625, 22.24], [-25.252, 2.949, 22.231], [-26.792, 6.064, 23.16], [-28.225, 3.313, 23.196], [-13.203, 5.936, 23.194], [-14.253, 7.605, 25.643], [-15.707, 4.767, 25.512], [-17.622, 7.458, 25.707], [-19.096, 4.607, 25.598], [-21.056, 7.656, 25.594], [-22.576, 4.72, 25.541], [-24.294, 7.508, 25.254], [-25.78, 4.563, 25.616], [-27.776, 7.473, 25.747], [-12.344, 4.604, 25.738], [-12.624, 8.545, 28.242], [-14.335, 5.688, 28.242], [-16.046, 8.545, 28.242], [-17.757, 5.688, 28.242], [-19.468, 8.545, 28.242], [-21.179, 5.688, 28.242], [-22.89, 8.545, 28.242], [-24.601, 5.688, 28.242], [-26.312, 8.545, 28.242], [-28.023, 5.688, 28.242], [-14.501, 3.691, 30.941], [-16.212, 6.548, 30.941], [-17.923, 3.691, 30.941], [-19.634, 6.548, 30.941], [-21.345, 3.691, 30.941], [-23.056, 6.548, 30.941], [-24.767, 3.691, 30.941], [-26.478, 6.548, 30.941], [-28.189, 3.691, 30.941], [-12.79, 6.548, 30.941]]}, "structure_relaxed_by_DFT": {"cell_angstrom": [[0.0, 5.713, 0.0], [-17.11, 0.0, 0.0], [0.0, 0.0, 36.441]], "elements": ["Sr", "Sr", "Sr", "Sr", "Sr", "Sr", "O", "O", "O", "O", "O", "O", "O", "O", "O", "O", "O", "O", "Sn", "Sn", "Sn", "Sn", "Sn", "Sn", "O", "O", "O", "O", "O", "O", "Sr", "Sr", "Sr", "Sr", "Sr", "Sr", "O", "O", "O", "O", "O", "O", "O", "O", "O", "O", "O", "O", "Sn", "Sn", "Sn", "Sn", "Sn", "Sn", "O", "O", "O", "O", "O", "O", "Sr", "Sr", "Sr", "Sr", "Sr", "Sr", "O", "O", "O", "O", "O", "O", "O", "O", "O", "O", "O", "O", "Sn", "Sn", "Sn", "Sn", "Sn", "Sn", "O", "O", "O", "O", "O", "O", "Sr", "Sr", "Sr", "Sr", "Sr", "Sr", "O", "O", "O", "O", "O", "O", "O", "O", "O", "O", "O", "O", "Sn", "Sn", "Sn", "Sn", "Sn", "Sn", "O", "O", "O", "O", "O", "O", "In", "In", "In", "In", "In", "In", "In", "In", "In", "In", "In", "In", "In", "In", "In", "In", "In", "In", "In", "In", "In", "In", "In", "In", "In", "In", "In", "In", "In", "In", "In", "In", "In", "In", "In", "In", "In", "In", "In", "In"], "positions_angstrom": [[-8.653, 5.547, 19.746], [-2.855, 5.573, 19.736], [-14.064, 5.631, 19.743], [-11.34, 2.636, 19.777], [-5.752, 2.7, 19.742], [-0.048, 2.746, 19.728], [-8.322, 2.9, 19.896], [-2.58, 2.931, 19.904], [-13.865, 2.952, 19.908], [-6.051, 0.084, 19.904], [-0.351, 0.096, 19.918], [-11.593, 0.108, 19.817], [-9.714, 1.19, 18.001], [-4.077, 1.228, 18.113], [-15.476, 1.262, 18.178], [-10.209, 4.033, 18.056], [-4.499, 4.093, 18.128], [-15.876, 4.107, 18.146], [-8.552, 2.855, 17.836], [-2.867, 2.866, 17.859], [-14.242, 2.881, 17.864], [-11.39, 5.707, 17.823], [-5.726, 5.722, 17.866], [-17.092, 5.734, 17.883], [-7.379, 4.535, 17.621], [-1.644, 4.518, 17.637], [-13.071, 4.534, 17.575], [-6.865, 1.702, 17.61], [-1.205, 1.668, 17.622], [-12.616, 1.66, 17.586], [-8.538, 0.154, 15.784], [-2.831, 0.159, 15.814], [-14.234, 0.172, 15.798], [-5.727, 3.021, 15.787], [-0.026, 3.025, 15.812], [-11.412, 3.004, 15.799], [-8.887, 2.8, 15.81], [-3.212, 2.798, 15.839], [-14.64, 2.783, 15.84], [-11.046, 5.634, 15.81], [-5.35, 5.639, 15.84], [-16.749, 5.656, 15.853], [-6.935, 1.615, 14.087], [-1.237, 1.619, 14.109], [-12.651, 1.613, 14.098], [-7.308, 4.47, 14.084], [-1.613, 4.476, 14.11], [-13.027, 4.472, 14.094], [-11.414, -0.002, 13.791], [-5.704, 0.002, 13.8], [-0.004, 0.005, 13.806], [-8.548, 2.858, 13.79], [-2.844, 2.86, 13.801], [-14.258, 2.86, 13.805], [-10.171, 4.096, 13.533], [-4.466, 4.094, 13.545], [-15.885, 4.094, 13.551], [-9.791, 1.239, 13.541], [-4.077, 1.235, 13.555], [-15.493, 1.237, 13.543], [-8.586, 5.56, 11.784], [-2.883, 5.56, 11.784], [-14.289, 5.56, 11.784], [-11.375, 2.703, 11.784], [-5.672, 2.703, 11.784], [-17.078, 2.703, 11.784], [-8.171, 2.931, 11.784], [-2.467, 2.931, 11.784], [-13.874, 2.931, 11.784], [-6.088, 0.074, 11.784], [-0.384, 0.074, 11.784], [-11.791, 0.074, 11.784], [-9.791, 1.237, 10.038], [-4.088, 1.237, 10.038], [-15.494, 1.237, 10.038], [-10.172, 4.093, 10.038], [-4.469, 4.093, 10.038], [-15.875, 4.093, 10.038], [-8.551, 2.852, 9.778], [-2.848, 2.852, 9.778], [-14.254, 2.852, 9.778], [-11.411, 5.71, 9.778], [-5.708, 5.71, 9.778], [-0.005, 5.71, 9.778], [-7.317, 4.468, 9.465], [-1.613, 4.468, 9.465], [-13.02, 4.468, 9.465], [-6.943, 1.611, 9.466], [-1.24, 1.611, 9.466], [-12.646, 1.611, 9.466], [-8.513, 0.133, 7.699], [-2.81, 0.133, 7.699], [-14.216, 0.133, 7.699], [-5.745, 2.99, 7.7], [-0.042, 2.99, 7.7], [-11.449, 2.99, 7.7], [-8.916, 2.801, 7.757], [-3.213, 2.801, 7.757], [-14.619, 2.801, 7.757], [-11.046, 5.659, 7.757], [-5.343, 5.659, 7.757], [-16.749, 5.659, 7.757], [-7.003, 1.556, 5.961], [-1.3, 1.556, 5.961], [-12.706, 1.556, 5.961], [-7.255, 4.413, 5.962], [-1.552, 4.413, 5.962], [-12.959, 4.413, 5.962], [-11.356, 0.02, 5.772], [-5.652, 0.02, 5.772], [-17.059, 0.02, 5.772], [-8.606, 2.876, 5.772], [-2.902, 2.876, 5.772], [-14.309, 2.876, 5.772], [-10.206, 4.08, 5.502], [-4.503, 4.08, 5.502], [-15.909, 4.08, 5.502], [-9.755, 1.223, 5.5], [-4.052, 1.223, 5.5], [-15.458, 1.223, 5.5], [-14.005, 3.031, 22.17], [-16.832, 8.733, 23.144], [-17.331, 5.83, 22.198], [-19.846, 8.584, 22.195], [-20.507, 5.751, 23.148], [-23.361, 5.592, 22.228], [-25.146, 2.933, 22.246], [-26.75, 6.215, 23.153], [-28.139, 3.506, 23.149], [-13.125, 5.993, 23.116], [-14.35, 7.694, 25.533], [-15.76, 4.861, 25.417], [-17.692, 7.42, 25.626], [-19.158, 4.566, 25.531], [-21.109, 7.653, 25.513], [-22.603, 4.695, 25.456], [-24.34, 7.465, 25.354], [-25.804, 4.506, 25.512], [-27.925, 7.514, 25.67], [-12.453, 4.657, 25.692], [-12.601, 8.487, 28.17], [-14.312, 5.631, 28.17], [-16.023, 8.487, 28.17], [-17.734, 5.631, 28.17], [-19.445, 8.487, 28.17], [-21.156, 5.631, 28.17], [-22.867, 8.487, 28.17], [-24.578, 5.631, 28.17], [-26.289, 8.487, 28.17], [-28.0, 5.631, 28.17], [-14.478, 3.634, 30.869], [-16.189, 6.49, 30.869], [-17.9, 3.634, 30.869], [-19.611, 6.49, 30.869], [-21.322, 3.634, 30.869], [-23.033, 6.49, 30.869], [-24.744, 3.634, 30.869], [-26.455, 6.49, 30.869], [-28.166, 3.634, 30.869], [-12.767, 6.49, 30.869]]}, "notes_on_the_results": {"warnings": ["The first layer's atoms have moved sideways against one another by 1.4 Å in rms, so that layer has turned or rearranged under the rest of the film, and the results are for that structure. In PET-MAD this placing takes 0.56 J/m² to part, against a median of 0.57 for all 16.", "Relaxed from where they part, the two sides would give 0.77 J/m². The work to part is less, since a side lies lower when it's relaxed as it was first made."]}, "run_times": ["search of a film's placings with PET-MAD (160 atoms): 222 s on 16 vCPUs (AMD EPYC).", "r²SCAN+rVV10 relaxation of a slab, 5 runs (40 to 160 atoms): 42 to 542 s each on 16 vCPUs (AMD EPYC, Intel Xeon).", "r²SCAN+rVV10 levels of a slab (160 atoms): 230 s on 16 vCPUs (AMD EPYC)."]}